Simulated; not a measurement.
{"formula": "BaTiO3", "space_group": "C222_1", "property": "electronic permittivity and Born charges", "method": {"name": "HSE06 perturbation theory, with the ions held, on the structure from r²SCAN", "program": "dft", "known_error": "In our tests of HSE06 on 19 crystals without moments, the electronic permittivity was typically 2% from the measured one, and at worst 35% too low."}, "notes": ["The indices and the reflectance, at normal incidence, hold well below the gap and above the vibrations, and the polarisability is by Clausius and Mossotti's relation. A single permittivity is a mean over directions, and the single index and the reflectance follow from the mean electronic permittivity. The principal indices are listed lowest first, and the birefringence is their spread.", "Tensors have x along a and y in the plane of a and b, and a Born tensor is that of the atom at its site's listed position, with a row for each direction of the field. An element's sites are numbered in the structure's order.", "The structure's stability wasn't tested in HSE06.", "The remaining notes are on the crystal's structure and ground state.", "The crystal lies 6 meV per atom above another structure of this formula, a measured one (COD 9016624) in space group R3m.", "A real form can lie above another if it is made at high pressure or temperature. DFT can also misrank two forms, as r²SCAN puts rutile above anatase, and hcp Co above bcc.", "The gap in r²SCAN is typically 20 to 30% too narrow, by our tests."], "structure": {"cell": {"a": 5.764, "b": 9.914, "c": 13.987}, "sites": [["Ba", "4b", 0, 0.0009, 0.25], ["Ba", "8c", 0.0146, 0.3343, 0.0966], ["Ti", "4a", 0.0271, 0, 0], ["Ti", "8c", 0.0237, 0.3314, 0.8461], ["O", "4b", 0, 0.5208, 0.25], ["O", "8c", 0.0004, 0.1644, 0.9196], ["O", "8c", 0.2244, 0.2557, 0.7532], ["O", "8c", 0.2473, 0.0822, 0.0806], ["O", "8c", 0.2489, 0.0844, 0.4191]], "relaxed_in": "r²SCAN", "starting_structure": "a calculated one from the Materials Project"}, "values": {"electronic_permittivity": 4.76, "refractive_index": 2.18, "principal_refractive_indices": [2.134, 2.18, 2.232], "birefringence": 0.098, "reflectance_below_the_gap": 0.138, "electronic_polarisability_Å3_per_formula_unit": 8.85, "electronic_permittivity_tensor": [[4.55, 0, 0], [0, 4.75, 0], [0, 0, 4.98]], "born_charges_e": [{"site": "Ba1", "mean": 2.74, "tensor": [[2.78, 0, 0.07], [0, 2.79, 0], [-0.09, 0, 2.66]]}, {"site": "Ba2", "mean": 2.86, "tensor": [[2.93, -0.03, 0.03], [-0.04, 2.94, 0.01], [0.01, 0.02, 2.72]]}, {"site": "Ti1", "mean": 6.48, "tensor": [[6.09, 0, 0], [0, 6.8, -0.03], [0, -0.08, 6.54]]}, {"site": "Ti2", "mean": 5.42, "tensor": [[4.69, -0.06, 0.09], [-0.02, 5.1, -0.01], [-0.14, -0.05, 6.46]]}, {"site": "O1", "mean": -2.67, "tensor": [[-1.88, 0, 0.2], [0, -2.85, 0], [0.1, 0, -3.28]]}, {"site": "O2", "mean": -3.05, "tensor": [[-1.87, 0.07, -0.01], [0.04, -4.3, 1.58], [0.02, 1.74, -2.99]]}, {"site": "O3", "mean": -2.61, "tensor": [[-2.49, 0.41, 0.16], [0.44, -2.13, -0.2], [0.32, -0.24, -3.22]]}, {"site": "O4", "mean": -2.96, "tensor": [[-3.36, -0.96, -1.25], [-1.06, -2.5, -0.82], [-1.47, -0.87, -3.02]]}, {"site": "O5", "mean": -2.93, "tensor": [[-3.39, -0.93, 1.17], [-1.0, -2.47, 0.76], [1.36, 0.83, -2.91]]}]}, "measured": ["Measured on BaTiO3 (P4mm): electronic permittivity 5.8 (from n squared).", "Measured on BaTiO3 (cubic): refractive index 2.42 (single crystal, above 130 C).", "Measured on BaTiO3 (P4mm): refractive index 2.4 (average index).", "Measured on BaTiO3 (P4mm): refractive index 2.365 (at 546 nm).", "Measured on BaTiO3 (phase not stated): size of the birefringence 0.061 (single crystal, at 546 nm, melt-grown, ferroelectric phase).", "Measured on BaTiO3 (P4mm): size of the birefringence 0.064 (single crystal, at 600 nm)."], "ground_state": {"method": "r²SCAN", "program": "dft", "energy_above_hull_meV_per_atom": 6, "magnetic_order": "none"}, "run_times": {"this_property": ["HSE06 single point (30 atoms, 12 k-points): 33 s on 16 vCPUs (AMD EPYC).", "HSE06 DFPT permittivity and Born charges with their ground state (30 atoms, 12 k-points, further k-points of its own for the field's response): 2.5 min on 16 vCPUs (AMD EPYC).", "Together these used 49 vCPU-minutes."]}}